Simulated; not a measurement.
{"formula": "BaCuSF", "space_group": "P4/nmm", "property": "effective masses", "method": {"name": "r²SCAN without spin–orbit coupling or phonons, as the bare bands' conductivity masses, averaged over each edge's carriers at 300 K", "program": "The DFT code and BoltzTraP2 26.3.1", "known_error": "In our tests against HSE06 with spin–orbit coupling, r²SCAN's mean masses were 8% off for the electrons of 12 semiconductors and 13% off for the holes of nine, which were mostly too light."}, "notes": ["A carrier's mass is the harmonic mean over directions.", "The distance to the next band is the least at one k-point, among the states within 0.1 eV of the edge.", "Spin–orbit coupling splits a degenerate valence top, and can make the holes' density-of-states mass lighter.", "Values are capped at 50 mₑ. A heavier mass is only rough, and the interpolation's noise can make it far too light.", "The remaining notes are on the crystal's structure and ground state.", "r²SCAN puts Cu's and Ag's filled d levels too high, so such a compound's gap is typically 0.6 to 1.1 eV too narrow, and can close."], "values": {"electron_mass_mₑ": 0.5, "electron_masses_by_direction_mₑ": {"in the ab plane": 0.37, "along c": 1.6}, "electron_density_of_states_mass_mₑ": 0.6, "effective_density_of_conduction_states_at_300_K_per_cm3": 1.2e+19, "conduction_bottom_at": "Γ", "distance_to_the_next_conduction_band_eV": 0.39, "hole_mass_mₑ": 1.3, "hole_masses_by_direction_mₑ": {"in the ab plane": 0.86, "along c": "over 50"}, "hole_density_of_states_mass_mₑ": 4.3, "effective_density_of_valence_states_at_300_K_per_cm3": 2.3e+20, "valence_top_at": "Γ", "distance_to_the_next_valence_band_eV": 0.0}, "structure": {"origin_choice": 2, "cell": {"a": 4.091, "c": 9.074}, "sites": [["Ba", "2c", 0.25, 0.25, 0.3209], ["Cu", "2a", 0.75, 0.25, 0], ["S", "2c", 0.25, 0.25, 0.8568], ["F", "2b", 0.75, 0.25, 0.5]], "relaxed_in": "r²SCAN", "starting_structure": "a calculated one from the Materials Project"}, "ground_state": {"method": "r²SCAN", "program": "dft", "energy_above_hull_meV_per_atom": 0, "magnetic_order": "none"}, "notes_on_the_results": {"notes": ["Holes, whose edge lies at Γ: 0.86 mₑ in the ab plane and 300 along c, with a harmonic mean of 1.29. Their density-of-states mass, with all bands and valleys, is 4.34 mₑ. Two bands meet at the edge."]}, "run_times": {"this_property": ["r²SCAN single point with band energies, 4 runs (8 atoms, 64 k-points): from 3 s (bands at 1 k-point) to 18 s (bands at 118 k-points) on 4 vCPUs, summing to 32 s.", "r²SCAN single point with band energies, 3 runs (8 atoms, 64 k-points): from 5 s (bands at 234 k-points) to 13 s (bands at 320 k-points) on 16 vCPUs, summing to 26 s.", "BoltzTraP2, band interpolation and Boltzmann transport (8 atoms, 5 bands, 509 irreducible k-points): 16 s on 4 vCPUs (Intel Xeon).", "Together these used 10 vCPU-minutes."]}}